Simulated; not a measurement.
{"formula": "La2Au4Sn3Ge", "space_group": "P-4m2", "property": "electric field gradients and quadrupole couplings", "method": {"name": "r²SCAN", "program": "dft", "known_error": "These runs use's own PAW data, which differ from the ground state's."}, "notes": ["The gradients are for atoms at rest. Vzz is the tensor's principal value of largest size. A coupling is the size of eQVzz/h, for the isotope's tabulated quadrupole moment Q (Stone, IAEA, INDC(NDS)-0833, 2021). A site's number counts its element's sites in the structure's order.", "Spin–orbit coupling is left out, which can move the gradients at and beside Au and Sn. In our tests it moved some heavy elements' by next to nothing, and Bi's in Bi₂Se₃ by over half."], "caution": "Some of these results are doubtful; see the notes after them.", "structure": {"cell": {"a": 4.681, "c": 10.828}, "sites": [["La", "2g", 0, 0.5, 0.249], ["Au", "1a", 0, 0, 0], ["Au", "1b", 0.5, 0.5, 0], ["Au", "2g", 0, 0.5, 0.6233], ["Sn", "1c", 0.5, 0.5, 0.5], ["Sn", "2g", 0, 0.5, 0.8675], ["Ge", "1d", 0, 0, 0.5]], "relaxed_in": "r²SCAN", "starting_structure": "a calculated one from the Alexandria database"}, "values": {"sites": {"La": {"Vzz_1e21_V_per_m2": 2.54, "asymmetry": 0.4, "isotope": "139La", "quadrupole_coupling_size_MHz": 12.6, "highest_NQR_line_MHz": 2.66}, "Au1": {"Vzz_1e21_V_per_m2": -14.6, "asymmetry": 0.0, "Vzz_axis": "along c", "isotope": "197Au", "quadrupole_coupling_size_MHz": 194, "highest_NQR_line_MHz": 96.8}, "Au2": {"Vzz_1e21_V_per_m2": -14.5, "asymmetry": 0.0, "Vzz_axis": "along c", "isotope": "197Au", "quadrupole_coupling_size_MHz": 192, "highest_NQR_line_MHz": 96.1}, "Au3": {"Vzz_1e21_V_per_m2": 4.94, "asymmetry": 0.14, "Vzz_axis": "at right angles to c", "isotope": "197Au", "quadrupole_coupling_size_MHz": 65.4, "highest_NQR_line_MHz": 32.8}, "Sn1": {"Vzz_1e21_V_per_m2": -11.8, "asymmetry": 0.0}, "Sn2": {"Vzz_1e21_V_per_m2": 1.01, "asymmetry": 0.14}, "Ge": {"Vzz_1e21_V_per_m2": -8.04, "asymmetry": 0.0, "isotope": "73Ge", "quadrupole_coupling_size_MHz": 38.1, "highest_NQR_line_MHz": 6.35}}}, "ground_state": {"method": "r²SCAN", "program": "dft", "energy_above_hull_meV_per_atom": 20, "magnetic_order": "none"}, "notes_on_the_results": {"notes": ["At Au3, a coarser mesh of k-points changes the gradient by 13%.", "By Löwdin's projections in the DFT code, Au1's d orbitals hold 9.64 electrons, and dxy + dx²−y² − (dxz + dyz)/2 − dz² is +0.02, with z along the axis of Vzz; Au2's d orbitals hold 9.64 electrons, and dxy + dx²−y² − (dxz + dyz)/2 − dz² is +0.02, with z along the axis of Vzz; Au3's d orbitals hold 9.57 electrons, and dxy + dx²−y² − (dxz + dyz)/2 − dz² is 0.00, with z along the axis of Vzz. These counts move charge from anions to cations, so they compare only between sites with like neighbours, and to about 0.03 electron. A positive imbalance makes Vzz more positive, but uneven p orbitals, which aren't counted, often outweigh it.", "The gradient at Au1, Au2 and Au3 is less sure than the known error says. Those of linear gold(I) were 11 to 38% too small, and those of square-planar gold(III) up to 1.9 mm/s off, most of all where the measured one is near zero.", "At La, Sn1, Sn2 and Ge, a coarser mesh of k-points may change the gradient by up to a quarter, or by 0.04 × 10²¹ V/m² where it is small."]}, "run_times": {"this_property": ["r²SCAN single point with electric field gradients (10 atoms, 1,620 k-points): 4.2 min on 4 vCPUs (Intel Xeon).", "r²SCAN single point with electric field gradients on a coarser k-mesh as a check (10 atoms, 768 k-points): 72 s on 4 vCPUs (Intel Xeon).", "r²SCAN single point (10 atoms, 384 k-points): 47 s on 4 vCPUs (AMD EPYC).", "Together these used 25 vCPU-minutes."]}}